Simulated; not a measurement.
{"formula": "NbWMo14", "space_group": "P4/mmm", "property": "orbital make-up of the electronic states", "method": {"name": "r²SCAN, with Löwdin's projections of the states", "program": "our DFT code", "known_error": "In our tests on 61 crystals, our DFT code and VASP agreed within 0.05 eV on a centre and 1 point on a share nine times in ten, but another choice of orbitals often changes a share by 10 to 60% of itself, and typically moves a centre by 0.1 eV, or by 0.3 for an early metal's d and 0.7 for a metal's p."}, "notes": ["Our DFT code projects the states on free atoms' orbitals, made orthogonal by Löwdin's method, and our own script averages over energy, so counts and shares are approximate.", "A shell's centre is the mean energy of the middle 80% of its filled states, over all its element's atoms, and its marks are the means around their 10% and 90% points. Its count includes its share of the bonds, so a formally empty shell has one too.", "Energies are from the Fermi level, and states are counted down to −17 eV. A shell may have gaps between its marks, so its centre is a mean and needn't be a level. Weight in a distant band can pull a mark far out, and the centre too.", "Densities of states are of both spins, and are converged to about 5%, except beside narrow peaks and in dips. Those at the Fermi level are averaged over about 0.1 eV, so beside a steep edge they take in its tail.", "The rest of the states lies in shells that aren't named, such as most elements' outer s, or in no orbital, as between the atoms. Most metals' empty p shells aren't projected on, so their neighbours' counts and shares take in part of that weight.", "These states are calculated without spin–orbit coupling, which would split W 5d."], "values": {"filled_shells": {"Nb 4d": {"electrons_per_atom": 4.1, "centre_eV": -2.68, "lower_mark_eV": -4.6, "upper_mark_eV": -1.0}, "W 5d": {"electrons_per_atom": 4.8, "centre_eV": -3.01, "lower_mark_eV": -4.8, "upper_mark_eV": -1.2}, "Mo 4d": {"electrons_per_atom": 5.2, "centre_eV": -2.89, "lower_mark_eV": -4.7, "upper_mark_eV": -1.1}}, "states_at_the_fermi_level_per_eV_per_atom": 0.45, "mean_states_per_eV_per_atom_in_ranges_from_the_fermi_level": {"−1.5 to 0 eV": 0.65, "−0.3 to 0 eV": 0.48, "0 to 0.3 eV": 0.48, "0 to 1.5 eV": 0.89}, "shares_at_the_fermi_level_percent": {"Mo 4d": 78, "Nb 4d": 5, "W 5d": 4, "the rest": 13}, "states_at_the_fermi_level_per_eV_per_atom_of_its_element": {"Nb 4d": 0.34, "W 5d": 0.32, "Mo 4d": 0.4}}, "structure": {"cell": {"a": 6.32, "c": 6.32}, "sites": [["Nb", "1a", 0, 0, 0], ["W", "1c", 0.5, 0.5, 0], ["Mo", "1b", 0, 0, 0.5], ["Mo", "1d", 0.5, 0.5, 0.5], ["Mo", "2e", 0, 0.5, 0.5], ["Mo", "2f", 0, 0.5, 0], ["Mo", "8r", 0.251, 0.251, 0.2514]], "relaxed_in": "r²SCAN", "starting_structure": "a calculated one from the Alexandria database"}, "ground_state": {"method": "r²SCAN", "program": "our DFT code", "energy_above_hull_meV_per_atom": 1, "magnetic_order": "none"}, "notes_on_the_results": {"notes": ["Within 1.5 eV of the Fermi level the density of states, per eV and atom and averaged over about 0.1 eV, is highest (1.47) at the lower end of that range. Within 1.5 eV of the Fermi level it is lowest (0.42) at −0.50 eV."]}, "run_times": {"this_property": ["Our DFT code, r²SCAN single point with density of states (16 atoms, 6×6×6 k-mesh, 11×11×11 k-mesh for the density of states): 23 s on 16 vCPUs (AMD EPYC)."]}}